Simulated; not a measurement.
{"formula": "BaZn2As2", "space_group": "Pnma", "property": "an insulator's quasiparticle gap, as photoemission measures it", "method": {"name": "G₀W₀, starting from the crystal as relaxed in r²SCAN", "program": "dft", "settings": {"start": "r²SCAN"}, "as_run": ["G₀W₀ from r²SCAN, by the DFT code, on the structure that r²SCAN relaxed in the DFT code, with the screening's full dependence on frequency and without spin–orbit coupling or phonons."], "by_quantity": ["band gap, least direct gap: G₀W₀ from r²SCAN"], "in_general": "One step of many-body perturbation theory corrects a starting functional's band edges for screened exchange and correlation. Excitons, phonons and spin–orbit coupling, which usually lower absorption edges, are left out. Started from r²SCAN it averaged 0.1 eV above 24 simple solids' measured gaps, and started from HSE06 0.3, scattering by 0.2. From r²SCAN, shallow filled d levels left gaps too narrow, by 1.4 eV in CuCl and 0.5 in ZnO, probably partly because our basis is incomplete. The DFT code calculates the quasiparticle levels. Our own scripts extrapolate them in plane waves and k-points, interpolate the corrections onto the crystal's denser bands, and for heavy atoms may estimate spin–orbit coupling from its effect in r²SCAN."}, "notes": ["G₀W₀ from r²SCAN, by the DFT code, on the structure that r²SCAN relaxed in the DFT code, with the screening's full dependence on frequency and without spin–orbit coupling or phonons."], "structure": {"cell": {"a": 10.032, "b": 4.246, "c": 10.874}, "sites": [["Ba", "4c", 0.247, 0.25, 0.3262], ["Zn", "4c", 0.048, 0.25, 0.6172], ["Zn", "4c", 0.099, 0.25, 0.0505], ["As", "4c", 0.3504, 0.25, 0.0399], ["As", "4c", 0.4788, 0.25, 0.6595]], "relaxed_in": "r²SCAN", "starting_structure": "a measured one from the Crystallography Open Database"}, "values": {"band_gap_by_G₀W₀_from_r²SCAN_in_eV": 0.94, "least_direct_gap_by_G₀W₀_from_r²SCAN_in_eV": 0.94, "excess_of_the_least_direct_gap_over_the_band_gap_by_G₀W₀_from_r²SCAN_in_eV": 0}, "notes_on_the_results": {"notes": ["Band gap by G₀W₀: 0.94 eV, direct, at Γ.", "In r²SCAN, G₀W₀'s two edge states lie 0.54 eV apart. With bare exact exchange in place of r²SCAN's exchange and correlation they would lie 5.3 eV apart, so screening takes back 4.4 eV. The quasiparticles' weights Z are 0.76 at the top and 0.78 at the bottom.", "Convergence: 12 k-points, with the screening and the empty bands cut off at 100 eV, give an unconverged 0.72 eV. Extrapolating the mesh, from 6 and 12 points, changes that by +0.07 eV. Extrapolating the basis, by runs with harder PAW files and cutoffs of up to 260 eV on a coarser mesh, and by a remainder that is fitted to higher cutoffs in small cells, changes it by +0.16 eV. The numerical error is about ±0.08 eV, mostly from the k-mesh.", "Spin–orbit coupling narrows r²SCAN's gap by 0.06 eV, and with its effect on each edge G₀W₀ would give about 0.88 eV."], "on_the_method": {"caveats": ["The numerical error is about ±0.08 eV, mostly from the k-mesh."], "uncertainty_of_the_calculation": {"band gap": "0.08 eV"}}}, "run_times": {"this_calculation": ["G₀W₀@r²SCAN quasiparticle energies with their ground state, 3 runs (20 atoms): from 32 s (2 k-points, 1,180 bands, 100 eV screening cutoff) to 74 s (6 k-points, 1,180 bands, 100 eV screening cutoff) on 4 vCPUs (AMD EPYC), summing to 2.7 min.", "G₀W₀@r²SCAN quasiparticle energies with their ground state, 2 runs (20 atoms): 44 s (12 k-points, 1,180 bands, 100 eV screening cutoff) and 53 s (2 k-points, 2,389 bands, 165 eV screening cutoff) on 16 vCPUs (AMD EPYC).", "G₀W₀@r²SCAN quasiparticle energies with their ground state (20 atoms, 2 k-points, 4,570 bands, 260 eV screening cutoff): 1.9 min on 60 vCPUs (Intel Xeon).", "r²SCAN single point with band energies (20 atoms, 60 k-points, bands at 5 k-points): 27 s on 4 vCPUs (AMD EPYC).", "r²SCAN+SOC single point with band energies (20 atoms, 32 k-points, with a search for the band edges over many further k-points): 53 s on 16 vCPUs (AMD EPYC).", "Together these used 2.8 vCPU-hours."]}}